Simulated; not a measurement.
{"formula": "Ba3ZnRu2O9", "space_group": "P6_3/mmc", "property": "refractive index and optical absorption", "method": {"name": "r²SCAN by independent particles, moved to HSE06's gap, without excitons, local fields, phonons or spin–orbit coupling", "program": "dft", "known_error": "We have no test on magnets, and in our tests on 54 other crystals with direct gaps over 1.2 eV, it missed the refractive index measured below the gap by 3% on average."}, "notes": ["In a magnet one shift for all transitions is crude, and those within an ion's own shell, which colour many such crystals, are missing.", "The onsets share the error of HSE06's gap. In our one test on a magnet of a 4d or 5d metal HSE06's gap was about 2 eV wider than the measured one, and in 44 magnetic insulators of 3d metals it missed by 0.7 eV on average.", "The remaining notes are on the crystal's structure and ground state.", "r²SCAN can choose the wrong magnetic order, or give one to a crystal that really has none."], "caution": "The crystal's structure or ground state is in some doubt; see the notes after the results.", "structure": {"cell": {"a": 5.779, "c": 14.187}, "sites": [["Ba", "2b", 0, 0, 0.25], ["Ba", "4f", "1/3", "2/3", 0.0898], ["Zn", "2a", 0, 0, 0], ["Ru", "4f", "1/3", "2/3", 0.654], ["O", "6h", 0.5164, 0.0328, 0.25], ["O", "12k", 0.1716, 0.3432, 0.5838]], "relaxed_in": "r²SCAN", "starting_structure": "a calculated one from the Materials Project"}, "values": {"refractive_index_at_long_wavelengths": 2.35, "electronic_permittivity": 5.52, "refractive_index_at_589_nm": 2.53, "refractive_index_at_589_nm_by_polarisation": {"across c": 2.44, "along c": 2.71}, "birefringence_at_long_wavelengths": 0.15, "birefringence_at_589_nm": 0.274, "abbe_number": null, "onset_of_direct_absorption_at_1_per_μm_eV": 2.8, "onset_above_band_gap_eV": 0.09, "onset_of_direct_absorption_at_10_per_μm_eV": 2.96, "direct_absorption_at_589_nm_per_μm": 0, "efficiency_of_an_ideal_solar_cell_0.5_μm_thick_by_direct_absorption_percent": 6.8}, "ground_state": {"method": "r²SCAN", "program": "dft", "energy_above_hull_meV_per_atom": 0, "magnetic_order": "antiferromagnetic"}, "notes_on_the_results": {"notes": ["Every transition is moved up by 1.30 eV, which makes the least direct gap 2.71 eV, as in HSE06. That is also its band gap.", "The transition across r²SCAN's least direct gap, at M, is forbidden or nearly so: its Kane energy 2|p|²/m is under 0.01 eV. No transition at that point up to 3.0 eV higher has a mean Kane energy of 1 eV.", "The polarisations' onsets lie close together: their spread, from where one reaches 1 per μm to where all do, is 0.02 eV.", "Up to 10 eV, the mean ε₂, smoothed, has peaks of 7.5 at 3.1 eV, 4.3 at 4.6 eV and 6.8 at 6.9 eV.", "The mean index rises by 0.2335 from 656 to 486 nm, for an Abbe number of 6.6, which doesn't count, since the crystal absorbs at or near those wavelengths.", "Sunlight (AM1.5G) offers 3.9 mA/cm² above the band gap of 2.71 eV, of which a film 500 nm thick on a mirror, with no reflection at its front, absorbs 3.1. With only the radiative loss of a perfect absorber with that gap, a film's efficiency would be 6.8%.", "The remaining notes are on the crystal's structure and ground state.", "Against the structure on which the magnetic orders were first compared, the lowest one's relaxation strains the crystal by up to 1.9% and shifts atoms by up to 0.11 Å.", "Without a U, the gap in r²SCAN of a compound with moments on an open d shell can be several times too narrow.", "The ground state leaves out spin–orbit coupling, which is strong on Ru, and can change or remove the moments, and with them the order and any gap."]}, "run_times": {"this_property": ["HSE06 single point (30 atoms, 32 k-points, spin-polarised): 57 s on 16 vCPUs (AMD EPYC).", "r²SCAN single point with independent-particle optics, 2 runs (30 atoms, 147 k-points, spin-polarised): 70 s (1 k-point for the optics, 89 empty bands) and 23 min (139 empty bands) on 16 vCPUs (AMD EPYC).", "Together these used 6.7 vCPU-hours."]}}